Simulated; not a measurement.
{"formula": "BaMoO4", "space_group": "I4_1/a", "property": "Seebeck coefficient against doping and temperature", "of": {"carriers": "electrons"}, "method": {"name": "Boltzmann equation at a constant relaxation time, on r²SCAN's bands with spin–orbit coupling", "program": "The DFT code and BoltzTraP2 26.3.1", "known_error": "In our only tests with gaps over 1 eV in r²SCAN, on three oxides and TiCoSb, whose gaps reach 2.2 eV, it fell short of all 14 measured coefficients, typically by a third."}, "notes": ["BoltzTraP2 interpolated the bands from 89 k-points that symmetry leaves distinct, and misses further points near the edges by about 2 meV.", "Each mass is that of one parabolic band with as many electrons and the same conductivity or Seebeck coefficient.", "The values without an axis are for grains of all orientations side by side.", "While one sign of carrier conducts, the coefficient depends on how the relaxation time changes with energy, and not on its length. The second set of values has scattering in proportion to the density of states, which in doped crystals missed measurements by more, nearly always falling short, and sometimes had the wrong sign.", "Doping only moves the Fermi level in the static crystal's bands, which is crude at 10²¹ per cm³. Phonon drag and polarons are left out, and whether the crystal can be so doped or so heated isn't calculated.", "The remaining notes are on the crystal's structure and ground state.", "In a wide-gap oxide of Ti, V, Nb, Ta, Mo or W, the gap in r²SCAN is typically 0 to 15% below the measured edge of absorption, by our tests."], "caution": "Some of these results are doubtful; see the notes after them.", "structure": {"origin_choice": 2, "cell": {"a": 5.615, "c": 12.761}, "sites": [["Ba", "4a", 0, 0.25, 0.125], ["Mo", "4b", 0, 0.25, 0.625], ["O", "16f", 0.1209, 0.0177, 0.7025]], "relaxed_in": "r²SCAN", "starting_structure": "a measured one from the Crystallography Open Database"}, "values": {"net_doping_per_cm3": [1e+18, 1e+19, 1e+20, 1e+21], "seebeck_coefficient_microvolt_per_K": {"300 K": [-705, -507, -313, -148], "600 K": [-803, -605, -407, -215], "900 K": [-842, -644, -446, -249]}, "seebeck_coefficient_with_scattering_by_density_of_states_microvolt_per_K": {"300 K": [-614, -416, -224, -63], "600 K": [-728, -529, -332, -147], "900 K": [-787, -589, -391, -198]}, "seebeck_coefficient_by_axis_microvolt_per_K": {"a": {"300 K": [-704, -506, -312, -147], "600 K": [-800, -602, -404, -212], "900 K": [-837, -639, -440, -243]}, "c": {"300 K": [-720, -522, -332, -175], "600 K": [-845, -647, -450, -260], "900 K": [-905, -707, -509, -314]}}, "conductivity_over_relaxation_time_1e18_per_ohm_m_s": {"300 K": [0.0084, 0.084, 0.83, 7.1], "600 K": [0.0055, 0.055, 0.54, 5.0], "900 K": [0.0039, 0.039, 0.39, 3.7]}, "conductivity_over_relaxation_time_by_axis_1e18_per_ohm_m_s": {"a": {"300 K": [0.012, 0.12, 1.2, 10], "600 K": [0.0078, 0.078, 0.77, 7.0], "900 K": [0.0055, 0.055, 0.54, 5.1]}, "c": {"300 K": [0.0012, 0.012, 0.12, 1.1], "600 K": [0.00096, 0.0096, 0.095, 0.92], "900 K": [0.00088, 0.0088, 0.088, 0.87]}}, "fermi_level_above_the_conduction_band_bottom_eV": {"300 K": [-0.14, -0.08, -0.02, 0.06], "600 K": [-0.36, -0.24, -0.12, 0.0], "900 K": [-0.61, -0.43, -0.25, -0.06]}, "conductivity_mass_in_electron_masses": {"300 K": [3.3, 3.3, 3.4, 4.0], "600 K": [5.1, 5.1, 5.2, 5.7], "900 K": [7.2, 7.2, 7.2, 7.7]}, "seebeck_mass_in_electron_masses": {"300 K": [5.1, 5.2, 5.3, 6.0], "600 K": [5.5, 5.5, 5.5, 5.5], "900 K": [5.0, 5.0, 5.0, 4.8]}, "highest_power_factor_over_relaxation_time_1e10_W_per_m_K2_s": {"300 K": 15, "600 K": 23, "900 K": 23}, "doping_at_that_power_factor_per_cm3": {"300 K": 1e+21, "600 K": 1e+21, "900 K": 1e+21}, "seebeck_coefficient_at_that_power_factor_microvolt_per_K": {"300 K": -148, "600 K": -215, "900 K": -249}, "gap_of_these_bands_eV": 4.5}, "ground_state": {"method": "r²SCAN", "program": "dft", "energy_above_hull_meV_per_atom": 0, "magnetic_order": "none"}, "notes_on_the_results": {"notes": ["The bands have a gap of 4.50 eV, against a gap of 4.51 eV without spin–orbit coupling.", "Within 0.3 eV of their bottom, the conduction bands have minima at Γ (one valley), at the zone-boundary point k = (0, 0, 1) (one valley, 0.03 eV higher), at a point near k = (0.4, 0.39, 0.85) (4 valleys, 0.09 eV higher) and at the zone-boundary point k = (0, 0, 1) (one valley, shared by 2 bands, 0.23 eV higher). Here k is in the reciprocal axes of the conventional cell. Valleys with a barrier of under 15 meV between them count as one.", "The highest power factor is sought among the dopings of 10¹⁷ to 10²¹ per cm³ that give the coefficient the carriers' own sign, and leave the Fermi level within 0.5 eV of the gap. At 300, 600 and 900 K it is still rising at one of those limits.", "The remaining notes are on the crystal's structure and ground state.", "Learned potentials relaxed some other structures of this formula and put them higher, and DFT didn't calculate them, so one may still be lower."]}, "run_times": {"this_property": ["r²SCAN+SOC single point with band energies, 2 runs (12 atoms, 4×4×4 k-mesh): 31 s (bands at 83 k-points) and 36 s (bands at 34 k-points) on 16 vCPUs (AMD EPYC).", "BoltzTraP2, band interpolation and Boltzmann transport (12 atoms, 15 bands, 89 irreducible k-points): 5 s on 4 vCPUs (Intel Xeon).", "BoltzTraP2, band interpolation and search for valleys (12 atoms, 15 bands, 89 irreducible k-points): 2 s on 4 vCPUs (Intel Xeon).", "Together these used 18 vCPU-minutes."]}}